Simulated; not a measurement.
{"formula": "PdTh2Se4", "space_group": "Fdd2", "property": "relaxed structure and formation energy", "method": {"name": "r²SCAN+rVV10", "program": "our DFT code"}, "notes": ["A learned potential took the relaxation's first steps, and DFT finished it. No distortion of lower symmetry was looked for, except any that an order of spins or orbitals brings, so the crystal may be unstable against one.", "The values with spin–orbit coupling rest on a further run, with no atom moved. All the others leave it out. In our tests on ThN and ThTe, the coupling raised the formation energy by 0.01 eV per atom in our DFT code, but by 0.06 and 0.03 in VASP.", "The hull is built from a list of measured and predicted phases of these elements, in the same method. Most of those were relaxed by a learned potential and then loosely by DFT, which in a few left the potential's cell as it was.", "In our tests the cohesive energies of 22 transition metals missed by 0.4 eV per atom on average, and a compound carries its elements' errors in proportion.", "In our tests the cohesive energies of Th to Cm missed by up to 1 eV per atom.", "A label such as Se1 counts that element's sites, in the structure's order.", "The formation energy is relative to fcc Pd (ferromagnetic in r²SCAN+rVV10, unlike the real metal; the moments lower that metal by about 10 meV per Pd atom), fcc Th and trigonal Se.", "Our list of phases has no other structure of this formula, so none was compared.", "Thorium has no stable isotope, so this crystal is radioactive.", "The gap in r²SCAN+rVV10 is typically 20 to 30% too narrow, by our tests."], "values": {"formation_energy_eV_per_atom": -1.757, "energy_above_hull_meV_per_atom": 0, "cohesive_energy_eV_per_atom": 5.75, "band_gap_eV": 1.33, "gap_is_direct": false, "least_direct_gap_eV": 1.46, "density_g_per_cm3": 8.27, "volume_Å3_per_atom": 25.43, "magnetic_order": "none", "formation_energy_with_spin_orbit_eV_per_atom": -1.753, "band_gap_with_spin_orbit_eV": 1.3, "least_direct_gap_with_spin_orbit_eV": 1.43, "dimensions_of_bonding": 3, "is_polar": true, "nearest_neighbours_Å": {"Pd–Se": 2.52, "Th–Se": 2.94}, "neighbours": {"Pd": "4 Se (2 at 2.52 and 2 at 2.82 Å) and 2 Th at 3.16 Å [PdSe₄, with angles of 87, 97, 105 and 162°]", "Th": "7 Se at 2.94 to 3.04 Å and 1 Pd at 3.16 Å", "Se1": "4 Th (1 at 2.95, 2 at 2.97 and 1 at 3.01 Å)", "Se2": "2 Pd at 2.52 and 2.82 Å and 3 Th (1 at 2.94, 1 at 2.95 and 1 at 3.04 Å)"}, "lowest_mixture_of_other_formulas": [{"formula": "ThSe2", "space_group": "Pnma", "share_of_atoms": 0.83, "formation_energy_eV_per_atom": -2.036, "structure_is_from": "the Materials Project"}, {"formula": "Pd4Se", "space_group": "P-42_1c", "share_of_atoms": 0.089, "formation_energy_eV_per_atom": -0.178, "structure_is_from": "the Materials Project"}, {"formula": "ThPd8", "space_group": "I4/mmm", "share_of_atoms": 0.08, "formation_energy_eV_per_atom": -0.486, "structure_is_from": "Alexandria"}], "energy_above_that_mixture_meV_per_atom": -11}, "structure": {"cell": {"a": 11.481, "b": 13.772, "c": 9.005}, "sites": [["Pd", "8a", 0, 0, 0], ["Th", "16b", 0.0477, 0.2176, 0.9049], ["Se", "16b", 0.0312, 0.1266, 0.6094], ["Se", "16b", 0.0793, 0.1388, 0.2065]], "relaxed_in": "r²SCAN+rVV10", "before_relaxation": {"source": "a guess, made by putting other elements into another crystal's structure, and relaxing or resizing it with learned potentials", "space_group": "Fdd2", "cell": {"a": 11.561, "b": 13.843, "c": 9.062}, "sites": [["Pd", "8a", 0, 0, 0], ["Th", "16b", 0.0471, 0.2185, 0.9008], ["Se", "16b", 0.0297, 0.1267, 0.6077], ["Se", "16b", 0.0815, 0.1375, 0.2011]]}}, "notes_on_the_results": {"notes": ["Through its 4 Se, Pd shares edges with 4 Th, and corners with 4 Pd (Pd–Se–Pd 140°) and 4 Th. Through its 7 Se, Th shares edges with 2 Pd and 7 Th, and corners with 2 Pd and 4 Th.", "The relaxed crystal is itself among the listed phases, one built by analogy with a form of PdU₂S₄.", "No moments survive from a start with parallel spins.", "The band gap is indirect, from a point near k = (0.03, 0.41, 0.27) to a point near k = (0.51, 0.26, 0.03). The least direct gap lies at a point near k = (0.39, 0.3, 0.21). Here k is in the reciprocal axes of the conventional cell."], "on_the_method": {"known_error": "On compounds with a large volume per atom in our tests, it missed measured formation enthalpies by 0.06 eV per atom and volumes by 1.7% on average. Its competing phases and elements may have used any of our builds. Put on one zero, their energies agreed within 0.13 meV per atom in nine of ten, but about one magnetic run in fifty ended in another state."}}, "run_times": {"relaxation_and_ground_state": ["The learned potential PET-MAD, first guess at the structure, which DFT may not use (14 atoms): 8 s on 4 vCPUs (AMD EPYC).", "Our DFT code, r²SCAN+rVV10 single point, 3 runs (14 atoms): from 17 s (3×3×3 k-mesh) to 55 s (5×5×5 k-mesh) on 4 vCPUs (Intel Xeon), summing to 1.8 min.", "Our DFT code, r²SCAN+rVV10 relaxation (14 atoms, 3×3×3 k-mesh, 6 steps): 23 s on 16 vCPUs (Intel Xeon).", "Our DFT code, r²SCAN+rVV10 single point with band energies, 3 runs (14 atoms, 32 k-points): from 24 s (bands at 66 k-points) to 36 s (bands at 51 k-points) on 16 vCPUs (Intel Xeon), summing to 85 s.", "Our DFT code, r²SCAN+rVV10+SOC single point with band energies (14 atoms, 3×3×3 k-mesh, bands at 14 k-points): 34 s on 16 vCPUs (Intel Xeon).", "Together these used 45 vCPU-minutes."]}}